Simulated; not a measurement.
{"formula": "Ca2MnNi4Ge3", "space_group": "P-4m2", "property": "orbital make-up of the electronic states", "method": {"name": "r²SCAN, with Löwdin's projections of the states", "program": "our DFT code", "known_error": "In our tests on 61 crystals, our DFT code and VASP agreed within 0.05 eV on a centre and 1 point on a share nine times in ten, but another choice of orbitals often changes a share by 10 to 60% of itself, and typically moves a centre by 0.1 eV, or by 0.3 for an early metal's d and 0.7 for a metal's p."}, "notes": ["Our DFT code projects the states on free atoms' orbitals, made orthogonal by Löwdin's method, and our own script averages over energy, so counts and shares are approximate.", "A shell's centre is the mean energy of the middle 80% of its filled states, over all its element's atoms, and its marks are the means around their 10% and 90% points. Its count includes its share of the bonds, so a formally empty shell has one too.", "Energies are from the Fermi level, and states are counted down to −12 eV, or −17 for Ge 4s and Ge 4p. A shell may have gaps between its marks, so its centre is a mean and needn't be a level. Weight in a distant band can pull a mark far out, and the centre too.", "Densities of states are of both spins, and are converged to about 5%, except beside narrow peaks and in dips. Those at the Fermi level are averaged over about 0.1 eV, so beside a steep edge they take in its tail.", "The rest of the states lies in shells that aren't named, such as most elements' outer s, or in no orbital, as between the atoms. Most metals' empty p shells aren't projected on, so their neighbours' counts and shares take in part of that weight.", "The empty d shell of Ca is projected on for the shares, and not for the counts.", "The d shell of Ca is wide enough to take in part of the neighbours' states, so its weight at the Fermi level can be too high.", "The remaining notes are on the crystal's structure and ground state.", "r²SCAN can give a metal moments that are too large, or that the real one lacks, and can choose the wrong order."], "values": {"filled_shells": {"Mn 3d": {"electrons_per_atom": 5.6, "centre_eV": -3.11, "lower_mark_eV": -4.3, "upper_mark_eV": -1.2}, "Ni 3d": {"electrons_per_atom": 8.9, "centre_eV": -2.07, "lower_mark_eV": -3.4, "upper_mark_eV": -1.0}, "Ge 4s": {"electrons_per_atom": 1.6, "centre_eV": -9.12, "lower_mark_eV": -10.3, "upper_mark_eV": -4.8}, "Ge 4p": {"electrons_per_atom": 3.5, "centre_eV": -3.3, "lower_mark_eV": -5.1, "upper_mark_eV": -0.7}}, "states_at_the_fermi_level_per_eV_per_atom": 0.5, "mean_states_per_eV_per_atom_in_ranges_from_the_fermi_level": {"−1.5 to 0 eV": 0.73, "−0.3 to 0 eV": 0.54, "0 to 0.3 eV": 0.57, "0 to 1.5 eV": 0.51}, "shares_at_the_fermi_level_percent": {"Ni 3d": 43, "Ge 4p": 29, "Ca 3d": 12, "Mn 3d": 4, "Ge 4s": 2, "the rest": 10}, "states_at_the_fermi_level_per_eV_per_atom_of_its_element": {"Ca 3d": 0.3, "Mn 3d": 0.23, "Ni 3d": 0.54, "Ge 4s": 0.032, "Ge 4p": 0.49}}, "structure": {"cell": {"a": 4.055, "c": 9.802}, "sites": [["Ca", "2g", 0, 0.5, 0.2554], ["Mn", "1a", 0, 0, 0], ["Ni", "1c", 0.5, 0.5, 0.5], ["Ni", "1d", 0, 0, 0.5], ["Ni", "2g", 0, 0.5, 0.8665], ["Ge", "1b", 0.5, 0.5, 0], ["Ge", "2g", 0, 0.5, 0.6256]], "relaxed_in": "r²SCAN", "starting_structure": "a calculated one from the Alexandria database"}, "ground_state": {"method": "r²SCAN", "program": "our DFT code", "energy_above_hull_meV_per_atom": 40, "magnetic_order": "antiferromagnetic"}, "notes_on_the_results": {"notes": ["Within 1.5 eV of the Fermi level the density of states, per eV and atom and averaged over about 0.1 eV, is highest (2.12) at the lower end of that range. Within 1.5 eV of the Fermi level it is lowest (0.43) at −1.00 eV."]}, "run_times": {"this_property": ["Our DFT code, r²SCAN single point with density of states, 2 runs (20 atoms, 7×7×7 k-mesh, 12×12×12 k-mesh for the density of states, spin-polarised): 4.3 to 5.0 min each on 16 vCPUs (AMD EPYC).", "Of these, the runs added for the analysis of the shells (methods run: r²SCAN) used 69 vCPU-minutes.", "Of these, the runs added for the analysis of the Fermi level (methods run: r²SCAN) used 81 vCPU-minutes.", "A calculation may also rest on runs that weren't added for it."]}}